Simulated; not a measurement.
{"formula": "RbPBr3", "space_group": "P-1", "property": "spin–orbit splittings at the band edges", "method": {"name": "r²SCAN with spin–orbit coupling", "program": "dft", "known_error": "In our tests on 11 semiconductors with no atom heavier than tellurium, r²SCAN's split-off energies were typically 5% under the measured ones (in Carrier and Wei, arXiv:cond-mat/0403409), while its gaps are usually too narrow, and its spin splittings have had only one test against measurement (Sakano et al., arXiv:1205.3005)."}, "notes": ["The bands, and so the gap, were made self-consistent with spin–orbit coupling, with no atom moved.", "The crystal has an inversion, which with time reversal keeps every level twofold, so no band's spins are split.", "Coordinates of k are in the reciprocal axes of the conventional cell.", "The remaining notes are on the crystal's structure and ground state.", "The gap of a halide in r²SCAN+rVV10 is typically 25 to 35% too narrow, by our tests."], "caution": "The crystal's structure or ground state is in some doubt; see the notes after the results.", "values": {"r²SCAN_gap_without_the_coupling_eV": 2.52, "r²SCAN_gap_with_the_coupling_eV": 2.48, "valence_top_at": "zone-boundary point k = (0.5, 0, −0.5)", "conduction_bottom_at": "zone-boundary point k = (0.5, 0, 0)", "valence_spin_splitting_meV": 0, "valence_spin_splitting_coefficient_α_eV_Å": 0, "conduction_spin_splitting_meV": 0, "conduction_spin_splitting_coefficient_α_eV_Å": 0}, "structure": {"cell": {"a": 6.369, "b": 6.811, "c": 8.207, "alpha": 107.08, "beta": 98.4, "gamma": 92.26}, "sites": [["Rb", "2i", 0.2184, 0.2451, 0.4608], ["P", "2i", 0.4455, 0.9316, 0.8571], ["Br", "2i", 0.1673, 0.1257, 0.8529], ["Br", "2i", 0.2575, 0.7186, 0.4003], ["Br", "2i", 0.2875, 0.6445, 0.881]], "relaxed_in": "r²SCAN+rVV10", "starting_structure": "a calculated one from the Alexandria database"}, "ground_state": {"method": "r²SCAN+rVV10", "program": "dft", "energy_above_hull_meV_per_atom": 60, "magnetic_order": "none"}, "notes_on_the_results": {"notes": ["Without the coupling, neither edge is a threefold level that lies clear of the other bands, so no split-off energy is given.", "The remaining notes are on the crystal's structure and ground state.", "The crystal's relaxation moved far from the starting structure."]}, "run_times": {"this_property": ["r²SCAN single point (10 atoms, 32 k-points): 9 s on 4 vCPUs (Intel Xeon).", "r²SCAN single point (10 atoms, 120 k-points): 7 s on 16 vCPUs (Intel Xeon).", "r²SCAN single point with band energies, 2 runs (10 atoms, 32 k-points): 9 s (bands at 59 k-points) and 15 s (bands at 118 k-points) on 16 vCPUs (Intel Xeon).", "r²SCAN single point with band energies (10 atoms, 32 k-points, bands at 30 k-points): 11 s on 4 vCPUs (Intel Xeon).", "r²SCAN+SOC single point with band energies (10 atoms, 32 k-points, with a search for the band edges over many further k-points): 14 s on 16 vCPUs (Intel Xeon).", "Together these used 13 vCPU-minutes."]}}